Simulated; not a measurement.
{"material": "P4₂/mnm TaO₂(110) on R-3m SrSn₂As₂(0001)", "family": "joints between two conductors", "design": {"substrate": "SrSn2As2", "film": "TaO2", "fit": 1}, "method": "One abrupt interface between two stoichiometric slabs in vacuum, at 0 K, with the film strained to the substrate. Indices are on the axes of each space group's standard setting. Each crystal was relaxed beforehand in r²SCAN+rVV10 in VASP. The learned potential PET-MAD ranked its faces and endings, and with D3 chose the arrangement, and but for magnetic metals and some other magnets set the film's thinning and inner displacements and each slab's far face, which DFT holds as they are. r²SCAN+rVV10 in our DFT code (PAW, 480 eV, dipole correction) relaxed up to 6 Å on each side of the interface, and the same atoms of each slab alone, for up to three pairs of endings. The values are those of the pair with the highest work of separation less the cost of its two cuts, which is the potential's less what the bare slabs gain in DFT.", "check_against_measurements": {"summary": "The works were compared with published values for 30 pairs. The 6 pairs of solid elements, whose values rest on estimated surface energies, were 0.27 J/m² off (root mean square), but the 24 of a metal on a carbide, nitride or boride, mostly measured as liquid drops and then raised by 28% (the median by which the solid metals' calculated surface energies exceed their liquids' measured surface tensions), were 1.3 J/m² too high on average, and their differences hardly beat predicting none (1.15 against 1.26 J/m²). The work functions of 41 faces, nearly all of elements, were 0.31 eV off, and 0.11 eV too low on average. Works between other compounds, and the distance, are unchecked. About a fifth of the library was added after this comparison: most of its magnets, ordered alloys and semimetals, every crystal of over 24 atoms, and those with Pr, Nd or a noble gas.", "properties": {"work of separation": {"bar": "missed, with an error in a change of 1.18 J/m², against a bar of 0.45 and 1.44 for predicting no change", "least_change_taken_as_resolved": "1.45 J/m²"}, "contact potential": {"bar": "missed, with an error in a change of 0.41 eV, against a bar of 0.30 and 0.82 for predicting no change", "least_change_taken_as_resolved": "0.45 eV"}}}, "warnings": ["Nothing tests how far the two crystals would react in time, or whether this interface could be grown. Other faces, endings or oxygen contents can give very different values."], "caution": "Some of these results are doubtful; see the notes after them.", "substrate": {"formula": "SrSn2As2", "space_group": "R-3m", "lattice_lengths_A": [4.23, 4.23, 26.685], "face": "(0001)", "cells_in_the_ending": 1, "outer_planes_before_relaxing": "Sn, As at 1.4 Å", "on_the_relaxed_bare_face": "each element's outermost atom lies at a depth of 0.0 Å for Sn, 1.4 Å for As and 3.4 Å for Sr", "bare_work_function_eV": 3.77}, "film": {"formula": "TaO2", "space_group": "P4_2/mnm", "lattice_lengths_A": [4.948, 4.948, 2.853], "face": "(110)", "cells_in_the_ending": 1, "outer_planes_before_relaxing": "O, Ta₂O₂ at 1.5 Å", "on_the_relaxed_bare_face": "each element's outermost atom lies at a depth of 0.0 Å for O and 1.2 Å for Ta", "note": "The lattice lengths are the unstrained crystal's, and the bare levels the strained film's.", "bare_work_function_eV": 3.93}, "fit": "3 cells of TaO₂(110) on 4 of SrSn₂As₂(0001), with [1-10] along [10-10], in 62.0 Å² and 112 atoms; the film is strained by +4.7% and −1.2% in the plane and +0.2% along its normal", "values": {"work_of_separation_J_per_m2": 0.53, "shortest_distance_across_A": 2.59, "contact_potential_eV": 0.15}, "standard_errors": {"contact_potential_eV": 0.22}, "definitions": {"work_of_separation_J_per_m2": "The energy to part the interface into two relaxed slabs, with the film still strained.", "shortest_distance_across_A": "The shortest distance between an atom of the substrate and one of the film.", "contact_potential_eV": "The film's work function less the substrate's, on the bare faces that join.", "standard_errors": "Rough allowances for tied endings, a field in a slab, charge in r²SCAN's bands or a semimetal's gap on the k-mesh. They aren't statistical, and leave out the method's own error."}, "search": ["the learned potential PET-MAD, with D3's dispersion, relaxed 32 placings, and has a work of separation of 0.63 J/m² for this one", "SrSn₂As₂ ends, before relaxing and in one cell of its face, in Sn, As at 1.4 Å", "TaO₂ ends, before relaxing and in one cell of its face, in O, Ta₂O₂ at 1.5 Å"], "other_endings": [], "bonding": "shortest distance across 2.59 Å (O–Sn, the film's atom first); contacts within 1.17 times their covalent radii and 0.7 Å of both atoms' shortest: Ta–Sn 3.2 per nm² at 3.24–3.27 Å", "structure": {"cell_A": [[0.0, 7.326, 0.0], [-8.46, 0.0, 0.0], [0.0, 0.0, 44.8]], "symbols": "Sn As Sr As Sn Sn As Sr As Sn Sn As Sr As Sn Sn As Sr As Sn Sn As Sr As Sn Sn As Sr As Sn Sn As Sr As Sn Sn As Sr As Sn O Ta Ta O O O O Ta Ta O O O O Ta Ta O O O O Ta Ta O O O O Ta Ta O O O O Ta Ta O O O O Ta Ta O O O O Ta Ta O O O O Ta Ta O O O O Ta Ta O O O O Ta Ta O O O O Ta Ta O O O", "substrate_atoms": 40, "positions_from_the_learned_potential_A": [[-4.23, 2.44, 7.08], [-4.23, 0.0, 8.47], [-2.12, 1.22, 10.4], [-4.23, 2.44, 12.37], [-2.11, 3.66, 13.73], [-2.11, 1.22, 15.97], [-4.23, 2.44, 17.32], [-4.24, 0.05, 19.33], [-2.11, 1.29, 21.48], [-4.22, 2.71, 22.67], [-6.35, 6.11, 7.08], [-6.34, 3.67, 8.47], [-4.23, 4.89, 10.4], [-6.34, 6.11, 12.37], [-4.23, 7.33, 13.73], [-4.23, 4.88, 15.97], [-6.34, 6.11, 17.32], [-6.34, 3.61, 19.2], [-4.24, 4.88, 21.03], [-6.36, 5.83, 22.53], [-0.0, 2.44, 7.08], [-0.0, 0.0, 8.47], [-6.35, 1.22, 10.4], [-8.46, 2.44, 12.37], [-6.34, 3.66, 13.73], [-6.34, 1.22, 15.97], [-8.46, 2.44, 17.32], [-8.46, 0.05, 19.32], [-6.35, 1.26, 21.55], [-0.01, 2.73, 22.67], [-2.12, 6.11, 7.08], [-2.12, 3.67, 8.47], [-0.0, 4.89, 10.4], [-2.11, 6.11, 12.37], [-0.0, 7.33, 13.73], [-8.46, 4.88, 15.97], [-2.11, 6.11, 17.32], [-2.12, 3.62, 19.21], [-8.45, 4.87, 21.0], [-2.11, 5.99, 22.59], [-6.26, 3.55, 37.72], [-6.25, 7.21, 36.17], [-7.67, 3.54, 36.45], [-7.67, 5.71, 36.54], [-7.67, 1.37, 36.55], [-6.26, 3.54, 34.97], [-6.26, 7.21, 34.33], [-6.26, 3.54, 32.83], [-7.67, 7.21, 32.77], [-7.67, 1.95, 32.87], [-7.67, 5.13, 32.87], [-6.26, 7.21, 31.31], [-6.26, 3.54, 30.81], [-6.26, 7.2, 29.28], [-7.69, 3.53, 29.3], [-7.68, 5.62, 29.31], [-7.68, 1.46, 29.28], [-6.26, 3.59, 27.8], [-6.28, 7.17, 27.28], [-6.26, 3.56, 25.86], [-7.69, 7.22, 25.79], [-7.69, 1.95, 25.91], [-7.68, 5.19, 25.78], [-6.23, 0.05, 24.6], [-0.62, 3.55, 37.72], [-0.61, 7.21, 36.17], [-2.03, 3.54, 36.45], [-2.03, 5.71, 36.54], [-2.03, 1.37, 36.55], [-0.62, 3.54, 34.97], [-0.62, 7.21, 34.33], [-0.62, 3.54, 32.83], [-2.03, 7.21, 32.77], [-2.03, 1.95, 32.87], [-2.03, 5.13, 32.87], [-0.62, 7.21, 31.31], [-0.62, 3.54, 30.81], [-0.61, 7.2, 29.3], [-2.02, 3.55, 29.28], [-2.03, 5.62, 29.32], [-2.04, 1.46, 29.27], [-0.61, 3.57, 27.74], [-0.67, 7.2, 27.27], [-0.43, 3.59, 25.79], [-2.06, 0.35, 25.88], [-2.04, 2.23, 25.74], [-2.03, 4.72, 25.53], [-0.69, 7.23, 24.56], [-3.44, 3.55, 37.72], [-3.43, 7.21, 36.17], [-4.85, 3.54, 36.45], [-4.85, 5.71, 36.54], [-4.85, 1.37, 36.55], [-3.44, 3.54, 34.97], [-3.44, 7.21, 34.33], [-3.44, 3.54, 32.83], [-4.85, 7.21, 32.77], [-4.85, 1.95, 32.87], [-4.85, 5.13, 32.87], [-3.44, 7.21, 31.31], [-3.44, 3.54, 30.81], [-3.45, 7.2, 29.32], [-4.84, 3.54, 29.31], [-4.85, 5.62, 29.32], [-4.85, 1.46, 29.28], [-3.46, 3.58, 27.75], [-3.36, 7.13, 27.31], [-3.63, 3.6, 25.82], [-4.76, 7.24, 25.86], [-4.82, 1.95, 25.95], [-4.86, 5.19, 25.8], [-3.36, 7.15, 24.52]], "relaxed_positions_A": [[-4.23, 2.44, 7.08], [-4.23, 0.0, 8.47], [-2.12, 1.22, 10.4], [-4.23, 2.44, 12.37], [-2.11, 3.66, 13.73], [-2.11, 1.22, 15.97], [-4.23, 2.44, 17.32], [-4.23, 0.02, 19.35], [-2.12, 1.27, 21.41], [-4.22, 2.63, 22.78], [-6.35, 6.11, 7.08], [-6.34, 3.67, 8.47], [-4.23, 4.89, 10.4], [-6.34, 6.11, 12.37], [-4.23, 7.33, 13.73], [-4.23, 4.88, 15.97], [-6.34, 6.11, 17.32], [-6.35, 3.62, 19.26], [-4.23, 4.83, 21.1], [-6.3, 5.84, 22.62], [-0.0, 2.44, 7.08], [-0.0, 0.0, 8.47], [-6.35, 1.22, 10.4], [-8.46, 2.44, 12.37], [-6.34, 3.66, 13.73], [-6.34, 1.22, 15.97], [-8.46, 2.44, 17.32], [-8.46, 0.03, 19.34], [-6.34, 1.27, 21.58], [-0.03, 2.67, 22.7], [-2.12, 6.11, 7.08], [-2.12, 3.67, 8.47], [-0.0, 4.89, 10.4], [-2.11, 6.11, 12.37], [0.0, 7.33, 13.73], [-8.46, 4.88, 15.97], [-2.11, 6.11, 17.32], [-2.11, 3.63, 19.24], [-8.45, 4.87, 21.08], [-2.12, 6.01, 22.57], [-6.26, 3.62, 37.73], [-6.26, 7.28, 36.18], [-7.67, 3.61, 36.45], [-7.67, 5.78, 36.55], [-7.67, 1.44, 36.56], [-6.26, 3.61, 34.98], [-6.27, 7.27, 34.34], [-6.27, 3.61, 32.84], [-7.67, 7.27, 32.78], [-7.68, 2.02, 32.88], [-7.68, 5.2, 32.88], [-6.27, 7.28, 31.32], [-6.27, 3.61, 30.82], [-6.15, 7.27, 29.31], [-7.79, 3.63, 29.33], [-7.73, 5.73, 29.34], [-7.72, 1.49, 29.34], [-6.28, 3.62, 27.95], [-6.55, 7.25, 27.36], [-6.28, 3.6, 25.96], [-7.64, 7.23, 25.75], [-7.68, 1.99, 25.88], [-7.68, 5.24, 25.8], [-6.1, 0.02, 24.72], [-0.62, 3.62, 37.73], [-0.62, 7.28, 36.18], [-2.03, 3.61, 36.45], [-2.03, 5.78, 36.55], [-2.03, 1.44, 36.56], [-0.62, 3.61, 34.98], [-0.63, 7.27, 34.34], [-0.63, 3.61, 32.84], [-2.03, 7.27, 32.78], [-2.04, 2.02, 32.88], [-2.04, 5.2, 32.88], [-0.63, 7.28, 31.32], [-0.63, 3.61, 30.82], [-0.59, 7.29, 29.28], [-2.0, 3.62, 29.28], [-2.0, 5.77, 29.33], [-2.0, 1.45, 29.32], [-0.6, 3.63, 27.72], [-0.66, 7.29, 27.24], [-0.44, 3.62, 25.77], [-2.05, 0.38, 25.8], [-2.06, 2.25, 25.71], [-2.07, 4.75, 25.5], [-0.68, 7.31, 24.53], [-3.44, 3.62, 37.73], [-3.44, 7.28, 36.18], [-4.85, 3.61, 36.45], [-4.85, 5.78, 36.55], [-4.85, 1.44, 36.56], [-3.44, 3.61, 34.98], [-3.45, 7.27, 34.34], [-3.45, 3.61, 32.84], [-4.85, 7.27, 32.78], [-4.86, 2.02, 32.88], [-4.86, 5.2, 32.88], [-3.45, 7.28, 31.32], [-3.45, 3.61, 30.82], [-3.57, 7.27, 29.31], [-4.77, 3.61, 29.37], [-4.85, 5.62, 29.39], [-4.84, 1.6, 29.38], [-3.46, 3.63, 27.81], [-3.15, 7.28, 27.35], [-3.69, 3.62, 25.84], [-4.85, 7.24, 26.29], [-4.84, 1.97, 26.15], [-4.88, 5.26, 26.12], [-3.5, 7.25, 24.75]], "largest_force_eV_per_A": 0.066}, "notes_on_the_results": {"warnings": ["SrSn₂As₂ has few states at its Fermi level, which its faces, strain or doping can therefore move, and it's calculated without spin–orbit coupling. On this k-mesh its slab shows a gap of 0.44 eV, within which that level is unsure, and the standard errors allow half of it."]}, "run_times": ["structure search with the learned potential PET-MAD and D3 (112 atoms): 157 s on 16 vCPUs (Intel Xeon).", "r²SCAN+rVV10 relaxation of a slab in our DFT code, 4 runs (40 to 112 atoms): 45 to 582 s each on 16 vCPUs (AMD EPYC, Intel Xeon).", "r²SCAN+rVV10 single point of a slab in our DFT code (112 atoms): 316 s on 60 vCPUs (AMD EPYC).", "r²SCAN+rVV10 single point of a slab in our DFT code, 2 runs (40 to 72 atoms): 177 to 299 s each on 16 vCPUs (Intel Xeon)."]}